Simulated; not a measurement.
{"formula": "CaAg2Ge2", "space_group": "I4/mmm", "property": "dilute substitutional solute", "of": {"solute": "As"}, "method": {"name": "r²SCAN supercell, relaxed in a fixed cell and corrected for its strain", "program": "dft", "known_error": "In pure non-magnetic metals, plain r²SCAN missed 22 measured heats of solution by 0.13 eV on average and up to 0.5, 32 changes of volume by 0.6 Å³ and up to 3.8, with transition metals' the worst, and 18 bindings with a vacancy by 0.07 eV and up to 0.2, and all three heats at saturation were 0.3 to 0.7 eV too high; no compound was checked."}, "notes": ["One atom of As took the place of one of Ge or Ag or Ca in a supercell of 50 atoms that repeats every 9.7 Å, and the atoms were relaxed in the fixed cell. Each of three unlike sites was calculated."], "caution": "Some of these results are doubtful; see the notes after them.", "structure": {"cell": {"a": 4.323, "c": 10.895}, "sites": [["Ca", "2a", 0, 0, 0], ["Ag", "4d", 0, 0.5, 0.25], ["Ge", "4e", 0, 0, 0.3901]], "relaxed_in": "r²SCAN", "starting_structure": "a measured one from the Crystallography Open Database"}, "values": {"replaces": "Ge", "heat_of_solution_from_its_element_eV": -0.62, "chemical_potential_of_the_replaced_atom_for_that_heat_from_its_element_eV": -0.09, "heat_of_solution_at_saturation_eV": 0.5, "change_of_volume_Å3_per_solute_atom": 2.1}, "ground_state": {"method": "r²SCAN", "program": "dft", "energy_above_hull_meV_per_atom": 14, "magnetic_order": "none"}, "notes_on_the_results": {"notes": ["Its heat of solution on Ge is −0.62 eV, counted from black As (space group Cmce, not its usual form), so dissolving it gives off heat. That is for the growth of the host that favours the solute most, with a chemical potential, counted from the element at 0 K, of −0.09 eV for Ge, in equilibrium with elemental Ag, solid CaGe₂ from the Materials Project and solid CaAgGe from the Materials Project. The heat would be 0.69 eV on Ag and 2.07 eV on Ca, in the growth that favours each. So those differences needn't be site preferences. The As prefers the site of Ge to that of Ag by 1.31 eV where the host is grown poorest in Ge, and the site of Ge to that of Ag by 1.22 eV where it is poorest in Ag or Ca. At saturation the heat on Ge is 0.50 eV, with chemical potentials, counted from the elements at 0 K, of −1.03 eV for As and 0.00 eV for Ge, in equilibrium with elemental Ag, elemental Ge, solid CaGe₂ from the Materials Project and solid CaAgAs from the Materials Project. The higher the heat at saturation, the less dissolves.", "With the As on Ge, relaxing moves the nearest atoms: 1 Ge by 0.09 Å outwards; 4 Ag by 0.05 Å outwards. The As ends 0.07 Å off the site, and as nearest neighbours has 1 Ge at 2.42 Å and 4 Ag at 2.73 Å. By the cell's stress and the host's bulk modulus, each atom of As would swell the crystal by 2.1 Å³, or 10% of a mean atom's volume. This state has no moments, and no run started with one on the solute.", "On Ag the As would change the volume by +5.3 Å³, and has 4 Ge at 2.65 Å and 4 Ag at 3.13 Å. On Ca it would change the volume by +4.8 Å³, ends 1.10 Å off the site, and has 4 Ge at 2.72 to 2.75 Å, 2 Ag at 2.97 to 3.01 Å and 1 Ca at 3.26 Å.", "No site between the atoms was calculated. Each cell was relaxed again after the As had been pushed 0.3 Å off its place, so that no symmetry could hold it. That lowered the cell's energy by 0.88 eV for the lone As on Ca, and the results above are for that form. A lower form may still have been missed. Zero-point motion and the entropy of vibrations are left out."]}, "run_times": {"this_property": ["Choice of a supercell: 3 s on 16 vCPUs (AMD EPYC).", "r²SCAN single point (5 atoms, 1,440 k-points): 89 s on 4 vCPUs (Intel Xeon 6975P-C).", "r²SCAN single point, 10 runs: from 20 s (5 atoms, 1,440 k-points) to 4.7 min (50 atoms, 144 k-points) on 16 vCPUs, summing to 18 min.", "r²SCAN relaxation in a fixed cell, 10 runs (50 atoms, 18 k-points): from 22 s (4 steps) to 81 s (5 steps) on 16 vCPUs, summing to 9.2 min.", "Together these used 7.5 vCPU-hours.", "Its runs, timed or not, include those on the perfect crystal, but not any shared ones behind its elements' energies and its competing phases."]}}